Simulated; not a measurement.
{"formula": "Cs3Cd2GeCl9", "space_group": "P-3m1", "property": "effective masses", "method": {"name": "r²SCAN+rVV10 without spin–orbit coupling or phonons, as the bare bands' conductivity masses, averaged over each edge's carriers at 300 K", "program": "The DFT code and BoltzTraP2 26.3.1", "known_error": "In our tests against HSE06 with spin–orbit coupling, r²SCAN's mean masses were 8% off for the electrons of 12 semiconductors and 13% off for the holes of nine, which were mostly too light."}, "notes": ["A carrier's mass is the harmonic mean over directions.", "The distance to the next band is the least at one k-point, among the states within 0.1 eV of the edge.", "The remaining notes are on the crystal's structure and ground state.", "The gap of a halide in r²SCAN+rVV10 is typically 25 to 35% too narrow, by our tests."], "values": {"electron_mass_mₑ": 0.32, "electron_masses_by_direction_mₑ": {"in the ab plane": 0.33, "along c": 0.29}, "electron_density_of_states_mass_mₑ": 0.31, "effective_density_of_conduction_states_at_300_K_per_cm3": 4.4e+18, "conduction_bottom_at": "A", "distance_to_the_next_conduction_band_eV": 1.83, "hole_mass_mₑ": 0.77, "hole_masses_by_direction_mₑ": {"in the ab plane": 0.71, "along c": 0.92}, "hole_density_of_states_mass_mₑ": 1.2, "effective_density_of_valence_states_at_300_K_per_cm3": 3.3e+19, "valence_top_at": "H", "distance_to_the_next_valence_band_eV": 1.59}, "structure": {"cell": {"a": 7.394, "c": 9.053}, "sites": [["Cs", "1a", 0, 0, 0], ["Cs", "2d", "1/3", "2/3", 0.333], ["Cd", "2d", "1/3", "2/3", 0.8339], ["Ge", "1b", 0, 0, 0.5], ["Cl", "3e", 0.5, 0, 0], ["Cl", "6i", 0.167, 0.833, 0.667]], "relaxed_in": "r²SCAN+rVV10", "starting_structure": "a calculated one from the Alexandria database"}, "ground_state": {"method": "r²SCAN+rVV10", "program": "dft", "energy_above_hull_meV_per_atom": 8, "magnetic_order": "none"}, "run_times": {"this_property": ["r²SCAN+rVV10 single point with band energies, 6 runs (15 atoms, 18 k-points): from 5 s (bands at 24 k-points) to 30 s (bands at 320 k-points) on 16 vCPUs, summing to 1.7 min.", "BoltzTraP2, band interpolation and Boltzmann transport (15 atoms, 2 bands, 407 irreducible k-points): 9 s on 4 vCPUs (Intel Xeon).", "Together these used 28 vCPU-minutes."]}}